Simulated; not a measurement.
{"formula": "CuNiTeO6", "space_group": "P4_2nm", "property": "plasma frequency and Fermi velocity", "method": {"name": "r²SCAN+U (U = 3 eV on Cu and 2.4 eV on Ni)", "program": "The DFT code and BoltzTraP2 26.3.1", "known_error": "In our tests on 28 metals, its plasma frequencies missed the measured ones by 13% in the median and were mostly too high, most of all in the magnets Fe and FeSn, at 1.7 and 2.6 times the measured."}, "notes": ["BoltzTraP2 interpolated the bands from 1800 irreducible k-points. The sums over the Fermi surface are at 300 K, without spin–orbit coupling. The plasma frequency is Drude's, unscreened. All electrons are taken to have one mean free path λ, which isn't calculated. Correlations that make electrons heavier are left out.", "These figures depend on the U, and this method can leave a real Mott insulator metallic.", "These are the figures of the magnetic order that is given, and can change much with that order.", "The remaining notes are on the crystal's structure and ground state.", "r²SCAN+U can choose the wrong magnetic order, or give one to a crystal that really has none."], "caution": "Some of these results are doubtful; see the notes after them.", "values": {"plasma_frequency_eV": 0.3, "rms_fermi_velocity_1e5_m_per_s": 1.11, "resistivity_times_mean_free_path_1e-16_ohm_m2": 689, "lowest_plasma_frequency_eV": 0.29, "highest_plasma_frequency_eV": 0.31, "resistivity_times_mean_free_path_along_best_axis_1e-16_ohm_m2": 635, "resistivity_times_mean_free_path_along_worst_axis_1e-16_ohm_m2": 720, "spin_polarisation_of_current_percent": -100}, "structure": {"cell": {"a": 4.531, "c": 8.925}, "sites": [["Cu", "2a", 0, 0, 0], ["Ni", "2a", 0, 0, 0.3333], ["Te", "2a", 0, 0, 0.6682], ["O", "4c", 0.1946, 0.1946, 0.8312], ["O", "4c", 0.1905, 0.1905, 0.4994], ["O", "4c", 0.1952, 0.1952, 0.1696]], "relaxed_in": "r²SCAN+U (U = 3 eV on Cu and 2.4 eV on Ni)", "starting_structure": "a calculated one from the Alexandria database"}, "ground_state": {"method": "r²SCAN+U", "program": "dft", "energy_above_hull_meV_per_atom": 102, "magnetic_order": "ferrimagnetic"}, "notes_on_the_results": {"notes": ["The plasma frequency is 0.29 eV in the ab plane and 0.31 along c, with a root mean square of 0.30.", "The resistivity times λ is 720 × 10⁻¹⁶ Ω m² in the ab plane and 635 along c, with a harmonic mean of 689.", "The mean plasma frequency is 0.00 eV for the majority spin and 0.30 eV for the minority spin, which add in squares. In these sums the two spins have 0.00 and 0.03 states per eV and atom. With one relaxation time, the current's spin polarisation is 100%, in favour of the minority spin.", "In this method it has few carriers, whose number rests on a slight overlap of the bands, so these figures are only rough.", "The remaining notes are on the crystal's structure and ground state.", "The crystal comes out as a metal with its U, which suits insulators: a U favours moments, and an order of charges or orbitals that would open a gap can be missed."]}, "run_times": {"this_property": ["r²SCAN+U single point with band energies, 13 runs (18 atoms, 486 k-points, spin-polarised): from 31 s (bands at 50 k-points) to 3.5 min (bands at 288 k-points) on 16 vCPUs, summing to 20 min.", "BoltzTraP2, band interpolation and Boltzmann transport, 5 runs (18 atoms): from 3 s (7 bands, 126 irreducible k-points) to 22 s (7 bands, 1,800 irreducible k-points) on 4 vCPUs (Intel Xeon), summing to 37 s.", "Together these used 5.5 vCPU-hours."]}}